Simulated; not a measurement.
{"formula": "TiTa2Ru3", "space_group": "P4/mmm", "property": "orbital make-up of the electronic states", "method": {"name": "r²SCAN, with Löwdin's projections of the states", "program": "our DFT code", "known_error": "In our tests on 61 crystals, our DFT code and VASP agreed within 0.05 eV on a centre and 1 point on a share nine times in ten, but another choice of orbitals often changes a share by 10 to 60% of itself, and typically moves a centre by 0.1 eV, or by 0.3 for an early metal's d and 0.7 for a metal's p."}, "notes": ["Our DFT code projects the states on free atoms' orbitals, made orthogonal by Löwdin's method, and our own script averages over energy, so counts and shares are approximate.", "A shell's centre is the mean energy of the middle 80% of its filled states, over all its element's atoms, and its marks are the means around their 10% and 90% points. Its count includes its share of the bonds, so a formally empty shell has one too.", "Energies are from the Fermi level, and states are counted down to −12 eV, or −17 for Ti 3d and Ta 5d. A shell may have gaps between its marks, so its centre is a mean and needn't be a level. Weight in a distant band can pull a mark far out, and the centre too.", "Densities of states are of both spins, and are converged to about 5%, except beside narrow peaks and in dips. Those at the Fermi level are averaged over about 0.1 eV, so beside a steep edge they take in its tail.", "The rest of the states lies in shells that aren't named, such as most elements' outer s, or in no orbital, as between the atoms. Most metals' empty p shells aren't projected on, so their neighbours' counts and shares take in part of that weight.", "These states are calculated without spin–orbit coupling, which would split Ta 5d."], "caution": "The crystal's structure or ground state is in some doubt; see the notes after the results.", "values": {"filled_shells": {"Ti 3d": {"electrons_per_atom": 2.7, "centre_eV": -3.08, "lower_mark_eV": -5.0, "upper_mark_eV": -1.0}, "Ta 5d": {"electrons_per_atom": 3.8, "centre_eV": -3.56, "lower_mark_eV": -5.6, "upper_mark_eV": -0.8}, "Ru 4d": {"electrons_per_atom": 7.3, "centre_eV": -3.49, "lower_mark_eV": -5.3, "upper_mark_eV": -1.7}}, "states_at_the_fermi_level_per_eV_per_atom": 0.81, "mean_states_per_eV_per_atom_in_ranges_from_the_fermi_level": {"−1.5 to 0 eV": 0.37, "−0.3 to 0 eV": 0.72, "0 to 0.3 eV": 0.84, "0 to 1.5 eV": 1.41}, "shares_at_the_fermi_level_percent": {"Ta 5d": 42, "Ru 4d": 39, "Ti 3d": 10, "the rest": 9}, "states_at_the_fermi_level_per_eV_per_atom_of_its_element": {"Ti 3d": 0.48, "Ta 5d": 1.02, "Ru 4d": 0.63}}, "structure": {"cell": {"a": 3.068, "c": 9.721}, "sites": [["Ti", "1a", 0, 0, 0], ["Ta", "2g", 0, 0, 0.3277], ["Ru", "1d", 0.5, 0.5, 0.5], ["Ru", "2h", 0.5, 0.5, 0.1576]], "relaxed_in": "r²SCAN", "starting_structure": "a calculated one from the Alexandria database"}, "ground_state": {"method": "r²SCAN", "program": "our DFT code", "energy_above_hull_meV_per_atom": 53, "magnetic_order": "antiferromagnetic", "kind_of_order_is_decided_in_this_method": false}, "notes_on_the_results": {"notes": ["Within 1.5 eV of the Fermi level the density of states, per eV and atom and averaged over about 0.1 eV, is highest (1.82) at +0.85 eV. Within 1.5 eV of the Fermi level it is lowest (0.22) at −0.85 eV.", "The remaining notes are on the crystal's structure and ground state.", "The magnetic order is undecided, since the lowest states are too close to rank with confidence. DFT often gives a metal weak moments that the real one lacks, so this one's may not be real."]}, "run_times": {"this_property": ["Our DFT code, r²SCAN single point with density of states (12 atoms, 432 k-points, 1,764-point k-mesh for the density of states, spin-polarised): 42 s on 16 vCPUs (AMD EPYC)."]}}